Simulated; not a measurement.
{"property": "capture of carriers at a defect's level", "host": "monoclinic ZrO₂", "formula": "ZrO2", "space_group": "P2_1/c", "defect": "Sr on a site of Zr", "symbol": "Sr_Zr", "level": "(+1/0)", "series": ["Capture at the levels of Sr_Zr in monoclinic ZrO₂", "Capture at the (+1/0) level of Sr_Zr in monoclinic ZrO₂, alone and with a neighbouring defect", "Capture at the (+1/0) level of defects on a site of Zr in monoclinic ZrO₂", "Capture at the (+1/0) level of Sr on a cation's site, in several hosts"], "method": "Every value is calculated by DFT, and not measured, in our plane-wave PAW DFT code. Each is under its method's name: the screened hybrid HSE06; DD-r²SCAN, which is r²SCAN with a share of 1/ε∞ = 0.206 of unscreened exact exchange; the middle-range hybrid HISS; or plain r²SCAN, whose gap is too narrow. The cell has 144 sites, on r²SCAN's lattice, with one mean-value k-point and smooth cutoffs centred on 510 eV (HSE06 and HISS) and 540 eV (DD-r²SCAN and r²SCAN). Each charge's start came from a search of many sites, shapes and spins in r²SCAN and HSE06, on an earlier build. HSE06 relaxed those starts. To find two states that a downhill path joins, one charge's structure is then given the other charge and relaxed. Each method relaxed both states at those spins, and followed each along the line through the minima, with closed shells kept unpolarised. Lower electronic states were searched for at both minima's structures, and not at the other points. The points take a looser SCF tolerance than the default, which moved a test's energy by under 0.2 meV. Where the carrier leaves its orbital on the defect, the difference of the two curves is extended as a straight line. Levels have Kumagai and Oba's correction (Phys. Rev. B 89, 195205), and count from that method's own band edges. The ions beyond the cell are added, as a second vibration that a point charge displaces, to the relaxation energies, Huang–Rhys factors, light, barriers and cross-sections. Cross-sections follow Alkauskas, Yan and Van de Walle (Phys. Rev. B 90, 075202), on each method's anharmonic curves. All take HSE06's electron–phonon coupling with the bands within 26 meV of the edge, uncorrected for the cell's charge, and a point charge's Sommerfeld factor at HSE06's harmonic mean mass. That analysis is by our own code. There is no spin–orbit coupling, dispersion term, vibrational entropy or narrowing of the gap by vibrations.", "lab_check": {"result": "This kind missed most of the marks that were set before it was compared with measurements. Only its levels passed. The figures are HSE06's, mostly for Si, Ge and GaN, and no gate oxide or silicon nitride was checked.", "levels": "Passed in HSE06 and DD-r²SCAN, and missed in the other two. 55 of 57 were found, and missed by 0.13 eV on average (10% of the gap), and by up to 0.67. DD-r²SCAN's missed by 0.13, HISS's by 0.18 and r²SCAN's by 0.28. Differences within a host missed by 0.14 eV, which is 90% of their mean size, though those over 0.2 eV had the right sign in 93% of pairs. The only three in oxides (Ga₂O₃ and ZnO) were all about 0.4 eV too shallow (34 to 71% of their depth). HSE06's gaps of GaN and AlN are 8% too narrow, and the other hybrids' 5 to 16% too wide. Oxides' gaps may be further off.", "relaxation_energies": "Missed. 20 were too large by 0.17 eV on average (53% of the measured mean), as an offset and not a factor, and the other hybrids' were larger still. In GaN about 0.07 eV of that comes from how the measured ones are defined. Changes within a host were good to 28%, and those over 0.1 eV had the right sign in 96% of pairs. Ten phonon energies were 37% too low, largely as they leave out the ions beyond the cell.", "light": "Missed. All 16 energies were too low, by 0.45 eV on average (17%; DD-r²SCAN's missed by 12% and HISS's by 11%) and by up to 1.3 in ZnO, though changes over 0.2 eV within a host all had the right sign. Ten widths in GaN were within 11% on average, but their order was unreliable.", "cross_sections": "Missed badly. 30 of 44 got a value. The 16 that release under three times their relaxation energy were off by a median factor of 10, and by up to 10⁵. The other 14 were off by a median factor of about 6,000, and by up to 10¹⁰ or more, nearly all too low, as were all 7 at attractive centres.", "barriers": "Missed. The cross-sections' own had a value for only 11, which missed by 0.02 eV on average, or as much as their size. Of the 16 classical barriers on the curves, 8 were under 0.1 eV, and the rest were 0.12 to 2.3 eV. So a high barrier or a small cross-section here doesn't show that the real capture is slow."}, "known_error": "A random sample, of 69 levels of 25 defects, was repeated in HSE06 in a cell about twice as large, at one k-point. In gaps over 2 eV the levels moved by 0.3% of the gap on average, the relaxation energies by 1.5% of their mean and the barriers by 5% of theirs. In narrower gaps those were 1.3%, 7% and 27%, the last mostly in a few cases. Cross-sections typically moved under twofold, but at worst by over 10⁵ (in Ge). By the later, fuller set of those repeats, about one in nine distances between the minima, and one in seven Huang–Rhys factors, moved by 10% or more. Searching 26 crossings in all coordinates changed their barriers by about 20% of their mean, and lowered 5 by over 0.1 eV. In a small cell, VASP's HSE06 repeated 172 sums of the two relaxation energies to 0.3% of their mean in the wider gaps, and to 0.5% in the narrower. In one more it ended in another electronic state, and was 55% higher. A barrier that rests on an extended curve is rough. Searching 61 defects again, with three times the random moves, found a lower state at 7 of their 183 stable charges (4%).", "definitions": "Q is the mass-weighted distance along the straight line from the higher charge's minimum (x = 0) to the lower's (x = 1). A charge's relaxation energy is its energy at the other's structure above its own minimum. Its phonon energy is from the cell's curvature along Q about that minimum, and its Huang–Rhys factor counts the phonons in its relaxation. A barrier on the curves is the least classical energy at which the two states meet, with the carrier at its band's edge. Tunnelling or a crossing off the line can make a real activation energy far lower, and a repulsive centre's field adds to it. Marcus's is (released − λ)²/4λ, for the mean relaxation energy λ, where the two are within twofold. A capture is inverted if it releases more than the final charge's relaxation energy. Light's energies are vertical ones, between the level and that band's edge. They're given where they lie in the gap and both charges keep the carrier on the defect, and don't show that it glows. A width is at half height, for a Gaussian. It takes one vibration along the line for all those in the cell, and so is narrower than they would give wherever soft and stiff ones both take part. A cross-section is for direct capture by many phonons alone, into one final structure, and is the coefficient over √(3kT/m), with the density-of-states mass. It leaves out capture through excited or hydrogen-like states, other vibrations, Auger capture and light, so a real one can be far larger. The carrier is taken to be in its band, though many oxides trap holes by themselves. A host's atom between the sites, with an empty site beside it, has sometimes just swung aside by about 1 Å, with its bonds whole. A small v is a vacancy.", "notes_with_values_in_HSE06_unless_they_name_another_method": ["In this host HSE06 traps a hole with no defect, about 0.18 eV from its band's edge. So a defect binds one only by as much as its level is deeper than that.", "Some of these results are doubtful; see the notes after them."], "band_gap_eV": {"HSE06": 5.29, "DD-r²SCAN": 6.01, "HISS": 6.14, "r²SCAN": 4.15}, "level_above_valence_band_eV": {"HSE06": 0.84, "DD-r²SCAN": 1.14, "HISS": 1.28, "r²SCAN": 0.15}, "distance_between_the_minima_u½Å": {"HSE06": 3.3, "DD-r²SCAN": 3.11, "HISS": 3.08, "r²SCAN": 3.1}, "longest_move_of_an_atom_Å": {"HSE06": 0.31, "DD-r²SCAN": 0.28, "HISS": 0.24, "r²SCAN": 0.35}, "part_of_each_relaxation_energy_from_ions_beyond_the_cell_eV": 0.27, "states": [{"charge": 1, "net_spin_μB": 1, "structure_in_HSE06": "One Sr lies on a 7-fold site of Zr, with 7 O at 2.26 to 2.54 Å. One O lies between the sites, with 1 O at 1.31 Å, 2 Zr at 2.32 to 2.78 Å and 1 Sr at 2.45 Å. A 3-fold site of O is empty, 2.20 Å from the Sr and 1.31 Å from the O. Those two atoms are 2.45 Å apart.", "relaxation_is_a_rough_one_from_an_extended_curve_in": "HSE06, DD-r²SCAN and r²SCAN", "relaxation_energy_eV": {"HSE06": 1.25, "DD-r²SCAN": 1.3, "HISS": 1.48, "r²SCAN": 0.81}, "phonon_energy_meV": {"HSE06": 28, "DD-r²SCAN": 31, "HISS": 34, "r²SCAN": 24}, "Huang_Rhys_factor": {"HSE06": 38.0, "DD-r²SCAN": 36.0, "HISS": 39.0, "r²SCAN": 26.0}}, {"charge": 0, "net_spin_μB": 0, "structure_in_HSE06": "One Sr lies on a 7-fold site of Zr, with 7 O at 2.28 to 2.47 Å. One O lies between the sites, with 1 O at 1.44 Å, 2 Zr at 2.31 to 2.40 Å and 1 Sr at 2.43 Å. A 3-fold site of O is empty, 2.12 Å from the Sr and 1.53 Å from the O. Those two atoms are 2.43 Å apart.", "relaxation_energy_eV": {"HSE06": 1.45, "DD-r²SCAN": 1.49, "HISS": 1.58, "r²SCAN": 1.19}, "phonon_energy_meV": {"HSE06": 32, "DD-r²SCAN": 33, "HISS": 34, "r²SCAN": 30}, "Huang_Rhys_factor": {"HSE06": 41.0, "DD-r²SCAN": 40.0, "HISS": 41.0, "r²SCAN": 33.0}}], "electron_capture": {"reaction": "Sr_Zr(+1) + e⁻ → Sr_Zr(0)", "centre": "attractive", "energy_released_eV": {"HSE06": 4.45, "DD-r²SCAN": 4.87, "HISS": 4.86, "r²SCAN": 4.0}, "Marcus's_barrier_eV": {"HSE06": 1.77, "DD-r²SCAN": 2.17, "HISS": 1.82, "r²SCAN": 2.26}, "emitted_light_eV": {"HSE06": 2.99, "DD-r²SCAN": 3.39, "HISS": 3.28, "r²SCAN": 2.82}, "its_width_at_0_K_eV": {"HSE06": 0.56, "DD-r²SCAN": 0.59, "HISS": 0.61, "r²SCAN": 0.52}, "doubts_on_the_cross_section": "In HSE06 the capture releases over three times its relaxation energy, where one vibration gives far too little, and other routes usually take over. An attractive centre often captures much faster through its hydrogen-like states.", "direct_multiphonon_cross_section_at_300_K_cm²": {"HSE06": "under 1e-24", "DD-r²SCAN": "under 1e-24", "HISS": "under 1e-24", "r²SCAN": "under 1e-24"}, "in_HSE06": {"coupling_eV_per_u½Å": 0.02, "coupling_taken_at": "Sr_Zr(+1)", "Sommerfeld_factor_at_300_K": 9.7}}, "hole_capture": {"reaction": "Sr_Zr(0) + h⁺ → Sr_Zr(+1)", "centre": "neutral", "energy_released_eV": {"HSE06": 0.84, "DD-r²SCAN": 1.14, "HISS": 1.28, "r²SCAN": 0.15}, "barrier_rests_on_an_extended_curve_in": "HSE06, DD-r²SCAN and r²SCAN", "barrier_on_the_curves_eV": {"HSE06": 0.04, "DD-r²SCAN": 0.01, "HISS": 0.01}, "Marcus's_barrier_eV": {"HSE06": 0.05, "DD-r²SCAN": 0.01, "HISS": 0.01, "r²SCAN": 0.18}, "absorbed_light_that_frees_the_carrier_eV": {"HSE06": 2.3, "DD-r²SCAN": 2.62, "HISS": 2.86, "r²SCAN": 1.34}, "doubts_on_the_cross_section": "A value over 1.3e-14 cm² passes what s-wave scattering allows at 300 K, so it only shows that the capture is very fast.", "direct_multiphonon_cross_section_at_300_K_cm²": {"HSE06": 7.4e-15, "DD-r²SCAN": 2.1e-14, "HISS": 1.9e-14, "r²SCAN": 9.3e-17}, "its_range_among_the_hybrids_in_decades": 0.5, "in_HSE06": {"coupling_eV_per_u½Å": 0.028, "coupling_taken_at": "Sr_Zr(+1)", "Sommerfeld_factor_at_300_K": 1.0, "coefficient_at_300_K_cm³_per_s": 4.8e-08, "cross_section_cm²": {"150 K": 8.1e-15, "450 K": 7e-15}, "its_activation_energy_near_300_K_eV": 0.0}}, "agreement_between_methods": {"the_level_lies": {"in the gap's lower half": "HSE06, DD-r²SCAN, HISS and r²SCAN"}, "the_lower_barrier_on_the_curves_is": {"the hole's": "HSE06, DD-r²SCAN, HISS and r²SCAN"}, "the_electron's_capture_is": {"inverted": "HSE06, DD-r²SCAN, HISS and r²SCAN"}, "the_hole's_capture_is": {"not inverted": "HSE06, DD-r²SCAN, HISS and r²SCAN"}, "range_of_λ_among_the_hybrids_as_percent_of_its_mean": 12}, "atoms_in_HSE06": {"orbital_that_takes_the_carrier": "By Löwdin's projections at x = 0.5 and one k-point, which can make like atoms differ, it has 40% on O1 (mostly p), 32% on O2 (mostly p) and 12% on O8 (mostly p), and 2% on the half of the atoms that is furthest from the defect.", "bonds_and_near_distances_that_change_most_Å_from_+1_to_0": ["Zr3–O1 2.783 → 2.402", "O2–Zr4 2.360 → 2.189", "Zr3–O2 2.295 → 2.144", "O2–O1 1.314 → 1.441", "O2–Sr1 2.542 → 2.418", "Zr3–O13 2.094 → 2.213"], "columns": "atom | place at x = 0, in Å from the defect's middle | move to x = 1, in Å | moments at x = 0 and 1, in μB | Bader charges likewise", "nearest_atoms": ["Sr1 | 0.80 1.26 0.01 | -0.05 -0.07 -0.01 | 0.02 0.00 | 1.60 1.59", "O1 | -0.39 -0.78 -0.65 | 0.06 -0.04 -0.21 | 0.44 0.00 | -0.42 -0.72", "O2 | -0.38 -0.11 -1.78 | 0.11 0.26 -0.15 | 0.38 0.00 | -0.48 -0.76", "O3 | 1.63 2.72 1.51 | -0.02 -0.02 -0.01 | 0.00 0.00 | -1.38 -1.38", "Zr1 | -2.33 -1.64 0.29 | 0.12 0.03 -0.08 | 0.00 0.00 | 2.70 2.71", "O4 | -1.25 2.14 -0.46 | -0.01 0.04 0.02 | 0.01 0.00 | -1.34 -1.34", "Zr2 | 0.44 -1.22 2.70 | 0.01 0.00 0.01 | 0.00 0.00 | 2.69 2.68", "O5 | 2.03 2.73 -1.36 | -0.01 -0.02 0.00 | 0.00 0.00 | -1.38 -1.38", "O6 | -1.33 -2.12 2.08 | 0.02 0.03 -0.01 | 0.00 0.00 | -1.36 -1.36", "O7 | 1.85 -0.11 1.68 | 0.02 -0.01 0.02 | 0.00 0.00 | -1.39 -1.39", "O8 | -1.00 -3.10 -0.38 | -0.01 -0.10 0.04 | 0.10 0.00 | -1.28 -1.32", "O9 | 2.38 -0.17 -1.23 | 0.06 -0.01 0.05 | 0.00 0.00 | -1.39 -1.39", "O10 | -2.92 -0.09 -1.06 | 0.02 0.02 -0.02 | 0.00 0.00 | -1.37 -1.38", "O11 | -0.80 0.36 3.17 | 0.01 0.01 0.00 | 0.00 0.00 | -1.36 -1.36", "Zr3 | 1.35 -1.24 -2.77 | -0.14 0.03 0.11 | 0.00 0.00 | 2.72 2.73", "O12 | 3.93 2.91 2.23 | -0.01 -0.01 0.00 | 0.00 0.00 | -1.33 -1.33", "O13 | 2.33 -2.68 -3.94 | -0.03 0.00 0.03 | 0.00 0.00 | -1.38 -1.39"]}, "curves_in_HSE06": {"columns": "x | Q in u½Å | the cell's energy in eV above its own minimum, of Sr_Zr(+1) | of Sr_Zr(0). Brackets mark a point that the curve leaves out, as one charge's electrons are changing their state there or before it, and a dash one that wasn't obtained.", "points": ["-1.66 | -5.48 | 2.584 | (6.433)", "-1.19 | -3.92 | 1.380 | 4.735", "-0.76 | -2.51 | 0.589 | 3.305", "-0.37 | -1.21 | 0.140 | 2.111", "0.00 | 0.00 | 0.000 | 1.185", "0.25 | 0.83 | 0.066 | 0.685", "0.50 | 1.65 | 0.259 | 0.312", "0.75 | 2.48 | 0.561 | 0.080", "1.00 | 3.30 | (0.866) | 0.000", "1.33 | 4.41 | (1.036) | 0.150", "1.66 | 5.49 | – | 0.616", "1.98 | 6.55 | – | 1.422", "2.30 | 7.60 | – | 2.631"]}, "host_crystal": {"primitive_cell_Å": ["5.1534 0.0000 -0.0098", "0.0000 5.2249 0.0000", "-0.8617 0.0000 5.2606"], "supercell_matrix": [[-1, -2, -1], [1, -2, 1], [-2, 1, 1]], "nearest_image_Å": 12.5, "means_over_directions_in_r²SCAN": {"optical_permittivity": 4.86, "static_permittivity": 20.1, "mean_longitudinal_optical_phonon_meV": 87}, "masses_of_one_band_and_valley_in_HSE06": {"electron": {"density_of_states": 3.1, "harmonic_mean": 1.4}, "hole": {"density_of_states": 3.3, "harmonic_mean": 2.6}}}, "notes_on_the_results": {"notes_with_values_in_HSE06_unless_they_name_another_method": ["The search for starts, in HSE06 or r²SCAN, met a state well under its own lowest Sr_Zr(+1), at this charge or another, in which the host had rearranged further or another defect had formed. That state wasn't taken as a start."]}, "run_times": ["HSE06 relaxation and search for lower electronic states in our DFT code, 3 runs (144 atoms): 23 to 37 s each on one H100.", "HSE06 in our DFT code: both charges' relaxations, the points of both curves, and the searches for lower electronic states (144 atoms): 209 s on one H100.", "HSE06 relaxation of the perfect supercell, and band edges in the primitive cell, in our DFT code (144 atoms): 16 s on one H200.", "HSE06 electron–phonon couplings with the band edges in our DFT code (144 atoms): 130 s on one H100.", "DD-r²SCAN in our DFT code: both charges' relaxations, the points of both curves, and the searches for lower electronic states (144 atoms): 236 s on one H100.", "DD-r²SCAN relaxation of the perfect supercell, and band edges in the primitive cell, in our DFT code (144 atoms): 24 s on one H200.", "HISS in our DFT code: both charges' relaxations, the points of both curves, and the searches for lower electronic states (144 atoms): 233 s on one H100.", "HISS relaxation of the perfect supercell, and band edges in the primitive cell, in our DFT code (144 atoms): 33 s on one H200.", "r²SCAN in our DFT code: both charges' relaxations, the points of both curves, and the searches for lower electronic states (144 atoms): 766 s on 32 vCPUs (AMD EPYC 9755).", "r²SCAN relaxation of the perfect supercell, and band edges in the primitive cell, in our DFT code (144 atoms): 12 s on 32 vCPUs (AMD EPYC)."]}